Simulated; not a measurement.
{"formula": "SrGa2O4", "space_group": "Ama2", "property": "surface energy and band edges", "of": {"face": "(1 1 1)", "terminations": ["O, with Ga at 0.45 Å and Sr at 0.67 Å beneath it as cut", "O, with O at 0.46 Å and Sr at 0.66 Å beneath it as cut"]}, "method": {"name": "r²SCAN on a slab", "program": "dft"}, "notes": ["The slab's two sides differ, so its energy and stress are their means, and any pair of numbers is in the order of the terminations.", "The slab is bare and stoichiometric. A learned potential (PET-OMat) chose its cut.", "The remaining notes are on the crystal's structure and ground state.", "The gap in r²SCAN is typically 20 to 30% too narrow, by our tests."], "caution": "Some of these results are doubtful; see the notes after them.", "structure": {"cell": {"a": 8.59, "b": 8.982, "c": 5.317}, "sites": [["Sr", "4b", 0.25, 0.0053, 0], ["Ga", "8c", 0.0524, 0.1767, 0.4589], ["O", "4a", 0, 0, 0.3057], ["O", "4b", 0.25, 0.2195, 0.343], ["O", "8c", 0.0544, 0.1711, 0.8029]], "relaxed_in": "r²SCAN", "starting_structure": "a calculated one from the Open Quantum Materials Database", "slab": {"atoms": 70, "thickness_A": 20.2, "surface_cell": {"a": 5.22, "b": 10.05, "gamma": 75.5}}}, "values": {"mean_surface_energy_J_per_m2": null, "ionisation_energy_eV": null, "electron_affinity_eV": null}, "ground_state": {"method": "r²SCAN", "program": "dft", "energy_above_hull_meV_per_atom": 28, "magnetic_order": "none"}, "notes_on_the_results": {"notes": ["As cut, the slab has an electric field inside, from a polar cut or from charge that passes between its sides, and it wasn't relaxed. Another termination of this face needn't have one. Such a field tilts a slab's levels, and makes its energy depend on its thickness. So its figures are unreliable, and none is given as a value.", "The cut breaks 5.9 Ga–O (1.83 to 1.84 Å) and 5.9 Sr–O (2.48 to 2.69 Å) bonds per nm², besides 2.0 Sr–O (3.23 Å) contacts, for the two new faces together.", "The remaining notes are on the crystal's structure and ground state.", "The crystal lies 28 meV per atom above another structure of this formula, one from the Materials Project in space group P2_1/c."], "on_the_method": {"known_error": "None applies, since it gives no value."}}, "run_times": {"this_property": ["The learned potential PET-OMat, first guess at the structure, which DFT may not use (14 atoms): 7 s on 4 vCPUs (AMD EPYC).", "The learned potential PET-OMat, screening and relaxations of candidate slabs, 4 runs (at most 128 atoms): from 3.3 min (1 face) to 13 min (12 faces) on 16 vCPUs (AMD EPYC), summing to 24 min.", "r²SCAN single point, 17 runs: from 15 s (28 atoms, 16 k-points, cell with vacuum) to 10 min (140 atoms, 36 k-points, cell with vacuum) on 16 vCPUs, summing to 28 min.", "r²SCAN single point, 8 runs: from 11 s (14 atoms, 48 k-points) to 27 s (28 atoms, 36 k-points) on 4 vCPUs, summing to 2.7 min.", "r²SCAN relaxation in a fixed cell, 6 runs (cell with vacuum): from 22 s (28 atoms, 16 k-points, 6 steps) to 86 s (84 atoms, 8 k-points, 10 steps) on 16 vCPUs, summing to 4.4 min.", "r²SCAN single point with band energies, 3 runs (cell with vacuum): from 55 s (42 atoms, 16 k-points, bands at 38 k-points) to 2.0 min (84 atoms, 12 k-points, bands at 22 k-points) on 16 vCPUs (AMD EPYC), summing to 4.3 min.", "r²SCAN single point with band energies (14 atoms, 32 k-points, bands at 1 k-point): 10 s on 4 vCPUs (Intel Xeon).", "HSE06 single point with band energies (14 atoms, 32 k-points, bands at 2 k-points): 25 s on 16 vCPUs (AMD EPYC).", "HSE06 single point, 2 runs (cell with vacuum): 30 s (28 atoms, 9 k-points) and 63 s (42 atoms, 6 k-points) on 16 vCPUs (AMD EPYC).", "Together these used 17 vCPU-hours.", "These runs were for 6 cuts of its faces together."]}}